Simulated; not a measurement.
{"formula": "RbAuI3", "space_group": "C2/m", "property": "relaxed structure and ground state", "method": {"name": "PBE", "program": "VASP 6.6.1", "in_general": "The crystal is relaxed with density functional theory in VASP, a plane-wave PAW code, using PBE, a GGA functional, with spin. DFT starts from a learned potential's guess (PET-MAD or PET-OMat) where that lies near the starting structure, and from the starting structure too where the guess goes far. A few collinear magnetic orders are tried wherever a moment survives, and the relaxation keeps the starting symmetry unless such an order lowers it. All this is at 0 K, for perfectly ordered crystals, without zero-point energy, spin–orbit coupling, a Hubbard U or long-range dispersion forces. VASP gives the energies, forces and stresses, and our own optimiser moves the atoms and the cell, with the stress corrected for the finite cutoff.", "caveats": ["Spin–orbit coupling, which is left out, may narrow this gap. In our tests on 207 iodides, pooled over methods from PBE and r²SCAN to hybrids and G₀W₀, it took 0.2 eV off the gap in the median, and up to 0.5."]}, "structure": {"cell": {"a": 13.524, "b": 8.078, "c": 9.052, "beta": 115.66}, "sites": [["Rb", "4i", 0.2159, 0, 0.7176], ["Au", "2a", 0, 0, 0], ["Au", "2d", 0, 0.5, 0.5], ["I", "4i", 0.2136, 0, 0.1313], ["I", "8j", 0.0439, 0.2656, 0.3254]], "relaxed_in": "PBE", "starting_structure": "a measured one from the Crystallography Open Database", "before_relaxation": {"space_group": "C2/m", "cell": {"a": 13.594, "b": 7.932, "c": 8.725, "beta": 119.74}, "sites": [["Rb", "4i", 0.2328, 0, 0.7357], ["Au", "2a", 0, 0, 0], ["Au", "2d", 0, 0.5, 0.5], ["I", "4i", 0.2172, 0, 0.1493], ["I", "8j", 0.0357, 0.2656, 0.3177]]}}, "values": {"volume_Å3_per_atom": 44.57, "density_g_per_cm3": 4.94, "formation_energy_eV_per_atom": -0.69, "band_gap_eV": 0.8, "least_direct_gap_eV": 0.97, "magnetic_order": "none"}, "measured": ["Measured at 295 K: a = 13.594 Å, b = 7.932 Å, c = 8.725 Å and β = 119.74° (Matsushita et al., Acta Crystallographica E, 2005; COD 2206809). The relaxed volume is 9.1% larger. In the measured cell, the relaxed fractional coordinates put every atom within 0.21 Å of its measured place."], "notes_on_the_results": {"notes": ["Relaxed RbAuI₃: space group C2/m, 10 atoms in the primitive cell, 44.57 Å³ per atom, 4.94 g/cm³", "Neighbours: Rb has 9 I at 3.76 to 4.24 Å. Au1 has 6 I (2 at 2.60 and 4 at 3.48 Å, the nearest two 180° apart). Au2 has 4 I at 2.69 Å [AuI₄ square]. I1 has 1 Au at 2.60 Å and 3 Rb (1 at 3.76 and 2 at 4.24 Å). I2 has 2 Au at 2.69 and 3.48 Å (158° apart) and 3 Rb (1 at 3.92, 1 at 3.93 and 1 at 3.99 Å).", "Formation energy: −0.690 eV per atom, from bcc Rb (space group Im-3m), fcc Au (space group Fm-3m) and solid I₂ (space group Cmce).", "Magnetism: no moments survive from a start with parallel spins.", "Band gap (PBE): 0.80 eV, indirect, from the zone-boundary point k = (1, 0, 0) to the zone-boundary point k = (0.5, 0.5, 0). The least direct gap is 0.97 eV, at a point near k = (0, 0.51, 0). Spin–orbit coupling, which is left out, may narrow this gap. In our tests on 207 iodides, pooled over methods from PBE and r²SCAN to hybrids and G₀W₀, it took 0.2 eV off the gap in the median, and up to 0.5. Here k is in the reciprocal axes of the conventional cell."]}, "run_times": {"this_calculation": ["VASP, PBE single point, 2 runs (10 atoms): 82 s (16 k-points, spin-polarised, light settings) and 1.8 min (4×4×4 k-mesh) on 16 vCPUs (AMD EPYC).", "The learned potential PET-OMat, finite-difference Hessian to precondition DFT's relaxation, 3 runs (10 atoms): 10 to 12 s each on 4 vCPUs (AMD EPYC), summing to 33 s.", "VASP, PBE relaxation, 3 runs (10 atoms): from 1.9 min (24 k-points, 3 steps) to 4.5 min (24 k-points, 7 steps) on 16 vCPUs, summing to 9.6 min.", "VASP, PBE single point with band energies (10 atoms, 48 k-points, bands at 127 k-points): 4.8 min on 16 vCPUs (AMD EPYC).", "Together these used 4.7 vCPU-hours."]}}